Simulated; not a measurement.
{"formula": "CuC4N10H10Cl2", "space_group": "P-1", "property": "band gap and magnetic moments under pressure", "method": {"name": "r²SCAN+rVV10, from cells of slightly less and more volume with the shape and atoms relaxed, at 0 K", "program": "dft", "known_error": "In our tests of r²SCAN on nine mostly stiff crystals without moments, the gap's dE/d ln V was on average 1.0 eV from the measured one and its dE/dP 7 meV per GPa, though a soft crystal's error per GPa can be many times that, and those tests say nothing of a magnet's slopes."}, "notes": ["Its molecules, chains or layers are only weakly bound to one another, so the modulus, and any slope per GPa, is rough.", "The remaining notes are on the crystal's structure and ground state.", "r²SCAN binds monovalent Cu in halides too weakly against divalent Cu and the metal, by 0.3 to 0.5 eV for each Cu atom in our tests against measurement. So it makes the real CuCl, CuBr and CuI unstable, and halides with less Cu too stable.", "Without a U, the gap in r²SCAN+rVV10 of a compound with moments on an open d shell can be several times too narrow.", "r²SCAN+rVV10 can choose the wrong magnetic order, or give one to a crystal that really has none."], "caution": "The crystal's structure or ground state is in some doubt; see the notes after the results.", "structure": {"cell": {"a": 5.086, "b": 6.175, "c": 8.884, "alpha": 101.04, "beta": 102.18, "gamma": 90.77}, "sites": [["Cu", "1a", 0, 0, 0], ["C", "2i", 0.3086, 0.7361, 0.5327], ["C", "2i", 0.4692, 0.7853, 0.1792], ["N", "2i", 0.156, 0.89, 0.3029], ["N", "2i", 0.2359, 0.8905, 0.1706], ["N", "2i", 0.3388, 0.7894, 0.385], ["N", "2i", 0.3856, 0.2409, 0.9348], ["N", "2i", 0.4605, 0.2796, 0.6838], ["H", "2i", 0.2273, 0.5661, 0.5108], ["H", "2i", 0.1705, 0.8486, 0.5802], ["H", "2i", 0.2502, 0.3602, 0.9242], ["H", "2i", 0.506, 0.7513, 0.6119], ["H", "2i", 0.4939, 0.7358, 0.9556], ["Cl", "2i", 0.0224, 0.6688, 0.8302]], "relaxed_in": "r²SCAN+rVV10", "starting_structure": "a measured one from the Crystallography Open Database"}, "values": {"gap_slope_with_pressure_meV_per_GPa": -86.8, "gap_slope_with_log_volume_eV": 1.68, "least_direct_gap_slope_with_log_volume_eV": 1.56, "log_moment_slope_with_log_volume": null, "hydrostatic_bulk_modulus_GPa": 19.4}, "ground_state": {"method": "r²SCAN+rVV10", "program": "dft", "energy_above_hull_meV_per_atom": 254, "band_gap_eV": 1.5, "magnetic_order": "ferromagnetic", "kind_of_order_is_decided_in_this_method": false}, "notes_on_the_results": {"notes": ["With 2% less and more volume (steps of 0.02 in ln V), and the shape and atoms relaxed, in the same magnetic order, the pressure changes by +0.42 and −0.36 GPa, which is a bulk modulus of 19.4 GPa. Each 1% of volume changes a by 0.36%, b by 0.37% and c by 0.23%, and the angles too.", "The r²SCAN+rVV10 gap changes by −34 meV when squeezed and by +34 meV when stretched, so dE/d ln V is 1.68 eV and dE/dP is −86.8 meV per GPa.", "The least direct gap changes by −31 meV when squeezed and by +31 meV when stretched, so its dE/d ln V is 1.56 eV and its dE/dP is −80.2 meV per GPa.", "The moments are too weak for a slope, at 0.043 μB per atom. From the squeezed cell to the stretched one, the integral of the spin density's size is 0.042, 0.043 and 0.043 μB per atom.", "The remaining notes are on the crystal's structure and ground state.", "Its volume ends 5% smaller than in the measured structure from which it began. The calculation leaves out thermal and zero-point expansion.", "The magnetic order is undecided, since the lowest states are too close to rank with confidence.", "The gap depends on the order: in r²SCAN+rVV10 and on the same k-points, another state, with opposed spins and no net moment, has a gap that is 0.07 eV wider."]}, "run_times": {"this_property": ["r²SCAN+rVV10 relaxation in a fixed cell, 11 runs (27 atoms, 160 k-points, spin-polarised): from 27 s (2 steps) to 2.6 min (9 steps) on 16 vCPUs, summing to 16 min.", "r²SCAN+rVV10 single point with band energies, 3 runs (27 atoms, 160 k-points, spin-polarised): from 25 s (bands at 85 k-points) to 44 s (bands at 84 k-points) on 16 vCPUs, summing to 1.9 min.", "Together these used 4.8 vCPU-hours."]}}